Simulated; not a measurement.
{"formula": "Fe2TiO5", "space_group": "C2/c", "property": "effective masses", "method": {"name": "r²SCAN+U without spin–orbit coupling or phonons, as the bare bands' conductivity masses, averaged over each edge's carriers at 300 K", "program": "The DFT code and BoltzTraP2 26.3.1", "known_error": "We have no test on magnets or on bands as narrow as its electrons', whose masses depend strongly on the functional and the U, and whose real carriers often hop as small polarons."}, "notes": ["A carrier's mass is the harmonic mean over directions.", "The distance to the next band is the least at one k-point, among the states within 0.1 eV of the edge.", "The moments are held in their order, which a real crystal may have lost at 300 K. Another order, even of nearly the same energy, can halve or double a heavy mass.", "These masses can depend strongly on the U, and with the same U two codes differed by a quarter in one of our tests. Real carriers in such a crystal may hop as small polarons, which are left out.", "The remaining notes are on the crystal's structure and ground state.", "A real form can lie above another if it is made at high pressure or temperature. DFT can also misrank two forms, as r²SCAN puts rutile above anatase, and hcp Co above bcc.", "In our tests on oxides, the gap in r²SCAN with a U missed measured ones by 0.5 eV on average, and was about as often too wide as too narrow.", "r²SCAN+U can choose the wrong magnetic order, or give one to a crystal that really has none."], "values": {"electron_mass_mₑ": 3.9, "electron_masses_by_direction_mₑ": {"at 34° from the normal to the bc plane": 2.3, "at 34° from c": 4.0, "along b": 12}, "electron_density_of_states_mass_mₑ": 5.5, "effective_density_of_conduction_states_at_300_K_per_cm3": 3.2e+20, "distance_to_the_next_conduction_band_of_its_spin_eV": 0.01, "hole_mass_mₑ": 2.4, "hole_masses_by_direction_mₑ": {"at 14° from c": 1.2, "along b": 4.0, "at 14° from the normal to the bc plane": 6.8}, "hole_density_of_states_mass_mₑ": 3.2, "effective_density_of_valence_states_at_300_K_per_cm3": 1.4e+20, "distance_to_the_next_valence_band_of_its_spin_eV": 0.0}, "structure": {"cell": {"a": 10.143, "b": 5.028, "c": 7.053, "beta": 111.07}, "sites": [["Fe", "8f", 0.1353, 0.4954, 0.2282], ["Ti", "4a", 0, 0, 0], ["O", "4e", 0, 0.8135, 0.25], ["O", "8f", 0.0824, 0.3333, 0.4505], ["O", "8f", 0.1849, 0.1523, 0.1503]], "relaxed_in": "r²SCAN+U (U = 2.5 eV on Fe and 1.4 eV on Ti)", "starting_structure": "a calculated one from the Materials Project"}, "ground_state": {"method": "r²SCAN+U", "program": "dft", "energy_above_hull_meV_per_atom": 32, "magnetic_order": "antiferromagnetic"}, "notes_on_the_results": {"notes": ["The magnetic cell is twice as large as the crystal's primitive cell. That folds the bands, so the next band can be the same one, brought from another wavevector.", "The remaining notes are on the crystal's structure and ground state.", "Another structure of this formula, one from the Materials Project in space group Cmc2_1, lies 13 meV per atom below the crystal."]}, "run_times": {"this_property": ["r²SCAN+U single point with band energies, 7 runs (32 atoms, 120 k-points, spin-polarised): from 52 s (bands at 26 k-points) to 4.1 min (bands at 320 k-points) on 16 vCPUs (AMD EPYC), summing to 15 min.", "BoltzTraP2, band interpolation and Boltzmann transport (32 atoms, 30 bands, 584 irreducible k-points): 25 s on 4 vCPUs (AMD EPYC).", "Together these used 4.1 vCPU-hours."]}}